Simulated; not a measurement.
{"formula": "Hf2CTe", "space_group": "P6_3/mmc", "property": "electric field gradients and quadrupole couplings", "method": {"name": "r²SCAN", "program": "dft", "known_error": "In our tests on 74 crystals, 83 quadrupole couplings of various elements lay typically 10% from the measured ones, and within 25% four times in five, though small ones can be far off."}, "notes": ["The gradients are for atoms at rest. Vzz is the tensor's principal value of largest size. A coupling is the size of eQVzz/h, for the isotope's tabulated quadrupole moment Q (Stone, IAEA, INDC(NDS)-0833, 2021).", "Spin–orbit coupling is left out, which can move the gradients at and beside Hf and Te. In our tests it moved some heavy elements' by next to nothing, and Bi's in Bi₂Se₃ by over half."], "caution": "Some of these results are doubtful; see the notes after them.", "structure": {"cell": {"a": 3.52, "c": 13.094}, "sites": [["Hf", "4f", "1/3", "2/3", 0.5875], ["C", "2a", 0, 0, 0], ["Te", "2c", "1/3", "2/3", 0.25]], "relaxed_in": "r²SCAN", "starting_structure": "a calculated one from the Open Quantum Materials Database"}, "values": {"sites": {"Hf": {"Vzz_1e21_V_per_m2": 8.08, "asymmetry": 0.0, "Vzz_axis": "along c", "isotope": "177Hf", "quadrupole_coupling_size_MHz": 659, "highest_NQR_line_MHz": 141}, "C": {"Vzz_1e21_V_per_m2": 0.07, "asymmetry": 0.0}, "Te": {"Vzz_1e21_V_per_m2": 14.0, "asymmetry": 0.0}}}, "ground_state": {"method": "r²SCAN", "program": "dft", "energy_above_hull_meV_per_atom": 23, "magnetic_order": "none"}, "notes_on_the_results": {"notes": ["At C and Te, a coarser mesh of k-points may change the gradient by up to a quarter, or by 0.04 × 10²¹ V/m² where it is small."]}, "run_times": {"this_property": ["r²SCAN single point with electric field gradients (8 atoms, 3,703 k-points): 17 s on 16 vCPUs (AMD EPYC).", "r²SCAN single point with electric field gradients (8 atoms, 1,620 k-points): 21 s on 4 vCPUs (AMD EPYC).", "Together these used 5.9 vCPU-minutes."]}}